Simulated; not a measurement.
{"series": "A molecule breaks one of a surface atom's bonds (the etchant: H₂O; the surface: amorphous Si₂N₂O with 1.7 NH₂, 3.4 OH and 3.4 NH per nm²; the site: 2; the bond: to *O (a back bond); the atom's end groups: (OH); the atom's bonds to the solid: 3)", "what_changes": "the proton's relay", "about": "These values are gathered from the members' own records, and the series may have further members that aren't given here. A pair of members is compared in the methods that have both. The methods disagree on it if two put it in opposite orders, each by more than any stated margin, and it's otherwise too close to tell if one is within that margin. Signs are counted likewise. A percentage is null where the mean size is within the margin. Agreement between methods doesn't show that they're right.", "quantities": [{"quantity": "the barrier from the lowest earlier minimum on the surface to the saddle, in eV"}, {"quantity": "the largest rise on the whole way from the reactants to the products, any desorption included, in eV"}, {"quantity": "the saddle's energy from the gas, in eV"}, {"quantity": "the adsorption energy, in eV", "methods_and_checks": ["Plane-wave PAW DFT on slabs in VASP 6.6.1, with no zero-point terms. A learned potential proposed the structures, r²SCAN+rVV10 converged them, and any other method is a single point on those. Where 17 saddles from the same search were set against experiments, mostly for small molecules on silicon and metals, r²SCAN+rVV10's energy from the gas was off by 0.38 eV on average (70% of their mean size), and too low in 16. Against seven measured activation energies of eliminations from silanes, halodisilanes and germanes in the gas, r²SCAN+rVV10 with zero-point terms was off by 0.18 eV on average (8%), and missed our mark on the changes between like reactions (0.28 eV off, or about 100% of their mean size). On those molecules ωB97M-V (7%) and CCSD(T) (5%) met our marks. The highest step of one atom's removal didn't predict the measured activation energies of eight whole etches of Si and SiO₂, and missed our mark. Three of those, all by halogens or their atoms, had a stage for which no path to a stable product was found, and the other five were off by 0.8 eV on average (about 80%). These checks, and any counts of repeated searches, are from calculations in our DFT code, another code. The quickest 26 of 28 steps that were searched afresh in both codes had the same sort of outcome, though in one a search found only a part of the path. Their r²SCAN+rVV10 barriers and other energies differed by a mean 0.018 eV (under 2%), and by at most 0.05 eV but for two reaction energies (0.13 and 0.28 eV), whose searches probably found different products. The other 2 weren't compared. RPBE has no dispersion term, so can put a state that dispersion binds, as it does a large adsorbed molecule, far too high. The methods' agreement is therefore also counted without it."], "members": [{"member": "H₂O", "note": "Its own record lists a doubt.", "r²SCAN+rVV10": -1.61, "HSE06-D3(BJ)": -1.48, "rev-vdW-DF2": -1.49, "RPBE": -0.52}, {"member": "a group of the surface", "note": "Its own record lists a doubt.", "r²SCAN+rVV10": -0.96, "HSE06-D3(BJ)": -0.93, "rev-vdW-DF2": -0.93, "RPBE": -0.56}, {"member": "none", "note": "Its own record lists a doubt.", "r²SCAN+rVV10": -1.01, "HSE06-D3(BJ)": -0.95, "rev-vdW-DF2": -0.95, "RPBE": -0.43}], "agreement": {"margin": 0.03, "all methods but RPBE": {"on_each_member's_sign": {"agree": 3, "disagree": 0}, "on_each_pair's_order": {"agree": 2, "disagree": 0, "too_close_to_tell": 1}}, "all methods": {"on_each_member's_sign": {"agree": 3, "disagree": 0}, "on_each_pair's_order": {"agree": 1, "disagree": 2}}, "HSE06-D3(BJ) against r²SCAN+rVV10": {"on_each_member's_sign": {"agree": 3, "disagree": 0}, "on_each_pair's_order": {"agree": 2, "disagree": 0, "too_close_to_tell": 1}, "mean_difference": 0.0733, "mean_absolute_difference_as_percent_of_the_mean_size": 6.1, "mean_absolute_difference_in_changes_between_members_as_percent_of_their_mean_size": 15.4}, "rev-vdW-DF2 against r²SCAN+rVV10": {"on_each_member's_sign": {"agree": 3, "disagree": 0}, "on_each_pair's_order": {"agree": 2, "disagree": 0, "too_close_to_tell": 1}, "mean_difference": 0.07, "mean_absolute_difference_as_percent_of_the_mean_size": 5.9, "mean_absolute_difference_in_changes_between_members_as_percent_of_their_mean_size": 13.8}, "RPBE against r²SCAN+rVV10": {"on_each_member's_sign": {"agree": 3, "disagree": 0}, "on_each_pair's_order": {"agree": 1, "disagree": 2}, "mean_difference": 0.69, "mean_absolute_difference_as_percent_of_the_mean_size": 57.8, "mean_absolute_difference_in_changes_between_members_as_percent_of_their_mean_size": 106.2}}}, {"quantity": "the reaction energy, in eV", "methods_and_checks": ["Plane-wave PAW DFT on slabs in VASP 6.6.1, with no zero-point terms. A learned potential proposed the structures, r²SCAN+rVV10 converged them, and any other method is a single point on those. Where 17 saddles from the same search were set against experiments, mostly for small molecules on silicon and metals, r²SCAN+rVV10's energy from the gas was off by 0.38 eV on average (70% of their mean size), and too low in 16. Against seven measured activation energies of eliminations from silanes, halodisilanes and germanes in the gas, r²SCAN+rVV10 with zero-point terms was off by 0.18 eV on average (8%), and missed our mark on the changes between like reactions (0.28 eV off, or about 100% of their mean size). On those molecules ωB97M-V (7%) and CCSD(T) (5%) met our marks. The highest step of one atom's removal didn't predict the measured activation energies of eight whole etches of Si and SiO₂, and missed our mark. Three of those, all by halogens or their atoms, had a stage for which no path to a stable product was found, and the other five were off by 0.8 eV on average (about 80%). These checks, and any counts of repeated searches, are from calculations in our DFT code, another code. The quickest 26 of 28 steps that were searched afresh in both codes had the same sort of outcome, though in one a search found only a part of the path. Their r²SCAN+rVV10 barriers and other energies differed by a mean 0.018 eV (under 2%), and by at most 0.05 eV but for two reaction energies (0.13 and 0.28 eV), whose searches probably found different products. The other 2 weren't compared. RPBE has no dispersion term, so can put a state that dispersion binds, as it does a large adsorbed molecule, far too high. The methods' agreement is therefore also counted without it. A relay comes back unchanged, so it can't change this energy. Any differences here only show which forms of the surface and the product each case's search found."], "members": [{"member": "H₂O", "note": "Its own record lists a doubt. It's to the lowest product found, which is at another bond or site than the path. The path's own is +0.03 eV in r²SCAN+rVV10.", "r²SCAN+rVV10": -0.34, "HSE06-D3(BJ)": -0.32, "rev-vdW-DF2": -0.22, "RPBE": 0.23}, {"member": "a group of the surface", "note": "Its own record lists a doubt. It's to the lowest product found, which is at another bond or site than the path. The path's own is +0.03 eV in r²SCAN+rVV10.", "r²SCAN+rVV10": -0.34, "HSE06-D3(BJ)": -0.32, "rev-vdW-DF2": -0.22, "RPBE": 0.24}, {"member": "none", "note": "Its own record lists a doubt. It's to the lowest product found, which is at another bond or site than the path. The path's own is +0.30 eV in r²SCAN+rVV10.", "r²SCAN+rVV10": -0.34, "HSE06-D3(BJ)": -0.32, "rev-vdW-DF2": -0.22, "RPBE": 0.24}], "agreement": {"margin": 0.03, "all methods but RPBE": {"on_each_member's_sign": {"agree": 3, "disagree": 0}, "on_each_pair's_order": {"agree": 0, "disagree": 0, "too_close_to_tell": 3}}, "all methods": {"on_each_member's_sign": {"agree": 0, "disagree": 3}, "on_each_pair's_order": {"agree": 0, "disagree": 0, "too_close_to_tell": 3}}, "HSE06-D3(BJ) against r²SCAN+rVV10": {"on_each_member's_sign": {"agree": 3, "disagree": 0}, "on_each_pair's_order": {"agree": 0, "disagree": 0, "too_close_to_tell": 3}, "mean_difference": 0.02, "mean_absolute_difference_as_percent_of_the_mean_size": 5.9, "mean_absolute_difference_in_changes_between_members_as_percent_of_their_mean_size": null}, "rev-vdW-DF2 against r²SCAN+rVV10": {"on_each_member's_sign": {"agree": 3, "disagree": 0}, "on_each_pair's_order": {"agree": 0, "disagree": 0, "too_close_to_tell": 3}, "mean_difference": 0.12, "mean_absolute_difference_as_percent_of_the_mean_size": 35.3, "mean_absolute_difference_in_changes_between_members_as_percent_of_their_mean_size": null}, "RPBE against r²SCAN+rVV10": {"on_each_member's_sign": {"agree": 0, "disagree": 3}, "on_each_pair's_order": {"agree": 0, "disagree": 0, "too_close_to_tell": 3}, "mean_difference": 0.577, "mean_absolute_difference_as_percent_of_the_mean_size": 169.6, "mean_absolute_difference_in_changes_between_members_as_percent_of_their_mean_size": null}}}]}